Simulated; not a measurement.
{"formula": "MnAu6", "space_group": "P4/mmm", "property": "relaxed structure and formation energy", "method": {"name": "r²SCAN", "program": "dft", "known_error": "On magnetic metals in our tests, it missed measured formation enthalpies by 0.08 eV per atom and volumes by 2% on average. Its competing phases and elements may have used any of our builds. Put on one zero, their energies agreed within 0.13 meV per atom in nine of ten, but about one magnetic run in fifty ended in another state."}, "notes": ["A learned potential took the relaxation's first steps, and DFT finished it. No distortion of lower symmetry was looked for, except any that an order of spins or orbitals brings, so the crystal may be unstable against one.", "The values with spin–orbit coupling rest on a further run, with no atom moved and the spins started along c. All the others leave it out.", "The hull is built from a list of measured and predicted phases of these elements, in the same method. Most of those were relaxed by a learned potential and then loosely by DFT, which in a few left the potential's cell as it was.", "In our tests the cohesive energies of 22 transition metals missed by 0.4 eV per atom on average, and a compound carries its elements' errors in proportion.", "The states at the Fermi level are averaged over about 0.1 eV.", "A label such as Au1 counts that element's sites, in the structure's order.", "The formation energy is relative to antiferromagnetic δ-Mn (lower in r²SCAN than its usual form) and fcc Au.", "Our list of phases has no other structure of this formula, so none was compared.", "r²SCAN can give a metal moments that are too large, or that the real one lacks, and can choose the wrong order."], "caution": "Some of these results are doubtful; see the notes after them.", "values": {"formation_energy_eV_per_atom": -0.072, "energy_above_hull_meV_per_atom": 70, "cohesive_energy_eV_per_atom": 3.47, "band_gap_eV": 0.0, "states_at_fermi_level_per_eV_per_atom": 0.31, "unenhanced_sommerfeld_coefficient_mJ_per_K2_per_mol_of_atoms": 0.74, "density_g_per_cm3": 15.79, "volume_Å3_per_atom": 18.57, "magnetic_order": "antiferromagnetic", "kind_of_order_is_decided_in_this_method": true, "net_moment_μB_per_formula_unit": 0.0, "formation_energy_with_spin_orbit_eV_per_atom": -0.078, "band_gap_with_spin_orbit_eV": 0.0, "states_at_fermi_level_with_spin_orbit_per_eV_per_atom": 0.33, "dimensions_of_bonding": 3, "is_polar": false, "nearest_neighbours_Å": {"Au–Au": 2.82, "Mn–Au": 2.82}, "neighbours": {"Mn": "12 Au (4 at 2.82 and 8 at 2.88 Å) [cuboctahedron]", "Au1": "8 Au at 2.82 Å [distorted cube]", "Au2": "4 Mn at 2.82 Å and 8 Au at 2.88 Å [cuboctahedron]", "Au3": "8 Au (6 at 2.82 and 2 at 2.88 Å) and 2 Mn at 2.88 Å"}, "shortest_distances_of_other_pairs_Å": {"Mn–Mn": 3.99}, "lowest_mixture_of_other_formulas": [{"formula": "MnAu4", "space_group": "I4/m", "share_of_atoms": 0.714, "formation_energy_eV_per_atom": -0.199, "structure_is_from": "the Materials Project"}, {"formula": "Au", "share_of_atoms": 0.286}], "energy_above_that_mixture_meV_per_atom": 70}, "structure": {"cell": {"a": 3.993, "c": 8.153}, "sites": [["Mn", "1a", 0, 0, 0], ["Au", "1b", 0, 0, 0.5], ["Au", "1c", 0.5, 0.5, 0], ["Au", "4i", 0, 0.5, 0.2553]], "relaxed_in": "r²SCAN", "before_relaxation": {"source": "a calculated one from the Alexandria database", "space_group": "P4/mmm", "cell": {"a": 4.054, "c": 8.131}, "sites": [["Mn", "1a", 0, 0, 0], ["Au", "1b", 0, 0, 0.5], ["Au", "1c", 0.5, 0.5, 0], ["Au", "4i", 0, 0.5, 0.2538]]}}, "notes_on_the_results": {"notes": ["In its magnetic order, a distortion strains the crystal by up to 0.3%, which is averaged out in the structure that is given."]}, "run_times": {"relaxation_and_ground_state": ["The learned potential PET-OMat, first guess at the structure, which DFT may not use (7 atoms): 9 s on 4 vCPUs (AMD EPYC).", "r²SCAN single point, 10 runs (spin-polarised): from 10 s (7 atoms, 64 k-points) to 33 s (14 atoms, 196 k-points, light settings) on 4 vCPUs, summing to 3.1 min.", "r²SCAN single point, 4 runs (14 atoms, spin-polarised): from 13 s (250 k-points, light settings) to 24 s (400 k-points) on 16 vCPUs (AMD EPYC), summing to 64 s.", "r²SCAN relaxation, 4 runs (spin-polarised): from 9 s (7 atoms, 294 k-points, 5 steps) to 33 s (14 atoms, 168 k-points, 6 steps) on 16 vCPUs (AMD EPYC), summing to 67 s.", "r²SCAN single point with band energies (14 atoms, 400 k-points, bands at 160 k-points, spin-polarised): 54 s on 16 vCPUs (AMD EPYC).", "r²SCAN single point with density of states (14 atoms, 72 k-points, 576-point k-mesh for the density of states, spin-polarised): 24 s on 16 vCPUs (AMD EPYC).", "r²SCAN+SOC single point with density of states (14 atoms, 72 k-points, 576-point k-mesh for the density of states): 70 s on 16 vCPUs (AMD EPYC).", "Together these used 87 vCPU-minutes."]}}